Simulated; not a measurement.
{"formula": "K2CuF4", "space_group": "Cmce", "property": "surface energy and band edges", "of": {"face": "(1 1 0)", "termination": "F, with KF at 0.44 Å beneath it as cut"}, "method": {"name": "r²SCAN on a slab, with HSE06 for the band edges that are marked so", "program": "dft", "known_error": "Magnets with a gap are untested, and on ten faces of other crystals ionisation energies were on average 0.8 eV too low in r²SCAN and 0.4 eV off in HSE06, and up to 1.7 and 1.1 too low."}, "notes": ["The slab was started in the crystal's magnetic order, and no other was tried at the face.", "The moments are sizes, for each element's outermost atoms, however deep those lie. Each is within a sphere whose radius is about 0.4 of its atom's shortest bond, so a change in that bond at the face changes the value by that alone.", "The cut breaks 24.5 K–F (2.61 to 2.92 Å) and 4.9 Cu–F (2.23 Å) bonds per nm², for the two new faces together.", "The slab's atoms weren't shaken in DFT, so any distortion that orders the orbitals at the face may have been missed. In our tests with a U on six faces whose ions have a choice of orbitals, shaking lowered two surface energies, by 12 and 23%.", "The slab is bare and stoichiometric. A learned potential (PET-OMat) chose its cut and starting positions, from which r²SCAN relaxed it, with its middle held. A reconstruction may have been missed.", "The remaining notes are on the crystal's structure and ground state.", "r²SCAN can choose the wrong magnetic order, or give one to a crystal that really has none."], "caution": "The crystal's structure or ground state is in some doubt; see the notes after the results.", "structure": {"cell": {"a": 12.695, "b": 5.835, "c": 5.835}, "sites": [["K", "8d", 0.3584, 0, 0], ["Cu", "4a", 0, 0, 0], ["F", "8d", 0.1531, 0, 0], ["F", "8f", 0, 0.2304, 0.2304]], "relaxed_in": "r²SCAN", "starting_structure": "a measured one from the Crystallography Open Database", "slab": {"atoms": 42, "thickness_A": 15.9, "surface_cell": {"a": 5.84, "b": 6.99, "gamma": 90.0}}}, "values": {"surface_energy_J_per_m2": 0.41, "ionisation_energy_eV": 5.36, "electron_affinity_eV": 3.95, "ionisation_energy_hse06_eV": 7.19, "electron_affinity_hse06_eV": 2.54, "gap_at_face_eV": 1.41, "tensile_surface_stress_averaged_over_directions_N_per_m": 0.1, "outer_atoms_move_out_from_slab_middle_A": {"F": -0.2}, "moment_within_spheres_of_topmost_atoms_μB": {"Cu": 0.75}, "their_moment_within_spheres_in_the_crystal_μB": {"Cu": 0.76}}, "ground_state": {"method": "r²SCAN", "program": "dft", "energy_above_hull_meV_per_atom": 0, "magnetic_order": "ferromagnetic", "kind_of_order_is_decided_in_this_method": false}, "notes_on_the_results": {"notes": ["The remaining notes are on the crystal's structure and ground state.", "The magnetic order is undecided, since the lowest states are too close to rank with confidence.", "Without a U, the gap in r²SCAN of a compound with moments on an open d shell can be several times too narrow."]}, "run_times": {"this_property": ["The learned potential PET-OMat, first guess at the structure, which DFT may not use (14 atoms): 9 s on 4 vCPUs (Intel Xeon).", "The learned potential PET-OMat, screening and relaxations of candidate slabs, 4 runs: from 56 s (at most 96 atoms, 1 face) to 4.1 min (at most 96 atoms, 13 faces) on 16 vCPUs (AMD EPYC), summing to 9.6 min.", "r²SCAN relaxation in a fixed cell, 6 runs (9 k-points, spin-polarised, cell with vacuum): from 16 s (28 atoms, 3 steps) to 55 s (28 atoms, 5 steps) on 16 vCPUs, summing to 3.0 min.", "r²SCAN single point, 6 runs (spin-polarised, cell with vacuum): from 16 s (28 atoms, 16 k-points) to 43 s (42 atoms, 12 k-points) on 16 vCPUs (AMD EPYC), summing to 2.9 min.", "r²SCAN single point, 6 runs (spin-polarised): from 9 s (14 atoms, 4×4×4 k-mesh) to 50 s (28 atoms, 9 k-points, cell with vacuum) on 4 vCPUs, summing to 2.7 min.", "r²SCAN single point with band energies, 3 runs (42 atoms, spin-polarised, cell with vacuum): from 46 s (16 k-points, bands at 28 k-points) to 1.8 min (16 k-points, bands at 26 k-points) on 16 vCPUs (AMD EPYC), summing to 4.2 min.", "r²SCAN single point with band energies (14 atoms, 36 k-points, bands at 1 k-point, spin-polarised): 11 s on 4 vCPUs (Intel Xeon).", "HSE06 single point with band energies (14 atoms, 36 k-points, bands at 5 k-points, spin-polarised): 26 s on 16 vCPUs (AMD EPYC).", "HSE06 single point, 3 runs (28 atoms, spin-polarised, cell with vacuum): from 73 s (6 k-points) to 82 s (9 k-points) on 16 vCPUs (AMD EPYC), summing to 3.9 min.", "Together these used 6.6 vCPU-hours.", "These runs were for 3 cuts of its faces together."]}}